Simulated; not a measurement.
{"formula": "YScAl2", "space_group": "P4/mmm", "property": "optical response and colour of a metal", "method": {"name": "r²SCAN", "program": "dft", "known_error": "In our tests on 21 metals, its reflectance near 633 nm missed the measured one by 4 percentage points in the median, but by 19 to 28 in copper, TiN and AuAl₂, and in an earlier test by 38 in VN."}, "notes": ["The spectrum is that of independent particles, without local fields or spin–orbit coupling. The free electrons' damping isn't calculated, but taken as 0.1 eV. The transitions between bands are smeared by 0.1 eV, and their lifetimes, which would smooth peaks and dips, are left out.", "A reflectance is a flat surface's at normal incidence, and the colour is that of its mirror reflection in daylight. They and ε are means over polarisations. The film is free-standing and has that mean ε, and the sunlight is AM1.5G. The sphere is far smaller than the wavelength, and a value for a range is a mean over photon energy.", "The lowest plasmon is taken as the first energy at which ε₁ rises through zero with an ε₂ under 2, or under 5 if that zero is sharp. The strongest peak of energy loss can lie far higher. Over 8 eV ε₁ often grazes zero, so the plasmon can be many eV wide, and another zero could have counted. Its energy hasn't been tested against measurement."], "caution": "The crystal's structure or ground state is in some doubt; see the notes after the results.", "values": {"unscreened_plasma_energy_of_free_electrons_eV": 3.69, "polarisation_of_plasmon_and_onset": "none, as they are those of the mean ε", "lowest_plasmon_eV": 14.04, "interband_onset_eV": null, "reflectance_percent": {"450 nm": 57, "550 nm": 61, "633 nm": 61, "650 nm": 62}, "permittivity_at_633_nm": {"ε1": -2.3, "ε2": 30}, "interband_ε2": {"0.5 eV": 7.7, "0.75 eV": 12, "1 eV": 18, "1.25 eV": 26, "1.5 eV": 41, "2 eV": 29, "3 eV": 16, "5 eV": 5.0}, "plasmonic_quality_−ε1/ε2_at_633_nm": 0.07, "colour_CIELAB": {"L*": 82, "a*": 0, "b*": 4, "C*": 4}, "sunlight_absorbed_by_an_opaque_piece_percent": 42, "daylight_through_a_10_nm_film_percent": 17, "width_of_hyperbolic_range_eV": 0.0, "absorption_of_a_small_sphere_in_water_um2_per_um3": {"400 to 700 nm": 13, "700 to 1350 nm": 2.9}, "mean_interband_ε2_from_800_to_2500_nm": 21}, "structure": {"cell": {"a": 4.908, "c": 3.544}, "sites": [["Y", "1a", 0, 0, 0], ["Sc", "1c", 0.5, 0.5, 0], ["Al", "2e", 0, 0.5, 0.5]], "relaxed_in": "r²SCAN", "starting_structure": "a calculated one from the Alexandria database"}, "ground_state": {"method": "r²SCAN", "program": "dft", "energy_above_hull_meV_per_atom": 69, "magnetic_order": "none"}, "notes_on_the_results": {"notes": ["The free electrons' plasma energy is 3.69 eV (3.6 across c and 3.8 along c). The mean ε₁ first rises through zero at 0.61 eV, but with an ε₂ of 15 that is too damped to count as a plasmon. The lowest zero that is sharp, or has little loss, is the plasmon at 14.04 eV.", "Up to 8 eV, the mean ε₂ of the transitions between bands has local peaks of 41 at 1.6 eV and 8.1 at 6.0 eV. It is already over 1 at 0.3 eV, the lowest energy that is looked at, so no onset is given. A clear window, in which it stays under 1 just above the plasmon, is looked for only where the plasmon lies under 5 eV.", "The absorption of a small sphere of it in water has no strong, clear peak between 0.5 and 5 eV, but rises to 107 μm² per μm³ by 5 eV. The sphere's plasmon needs ε₁ near −3.5 and a small ε₂.", "From 5.54 eV to 5.74 eV, ε₁ is negative for one polarisation and positive for another, and that is the widest of several such stretches. But to count as hyperbolic it has to be larger in size than ε₂ in both, and no such range is 0.05 eV wide. Within that stretch it comes nearest at 5.62 eV, where ε is 0.53 + 5.9i across c and −0.48 + 5.1i along c.", "The remaining notes are on the crystal's structure and ground state.", "Another structure of this formula, one from Alexandria in space group P4/mmm too but with its atoms arranged differently, lies 34 meV per atom below the crystal."]}, "run_times": {"this_property": ["r²SCAN single point with independent-particle optics (4 atoms, 686 k-points, 51 bands, k·p interpolation between the k-points): 65 s on 4 vCPUs (Intel Xeon)."]}}